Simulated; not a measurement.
{"formula": "Bi2(SeO3)2(SeO4)", "space_group": "C2/c", "property": "core-level shift in X-ray photoemission", "of": {"line": "Se 3d", "reference": "2H-NbSe₂, in space group 194"}, "method": {"name": "r²SCAN without spin–orbit coupling, with a core electron taken out of one atom in a supercell of 120 atoms, and the valence electrons relaxed (ΔSCF). Our own script subtracts the reference crystal's result", "program": "VASP 6.6.1, with our DFT code and pydefect 0.10.1 for a charged supercell's images", "known_error": "In our tests on 16 lines of oxides with a gap, 11 shifts were 0.4 to 1.5 eV above the measured ones, by 1.1 on average, and the others, which were Ti's and those of the narrow-gap Bi₂O₂Se, were up to 0.8 below them."}, "notes": ["The hole leaves the supercell charged. The screening part includes a correction of +0.40 eV for its periodic images, with the electrons' permittivity of 3.7 to 4.4 that our DFT code gives in r²SCAN.", "Where Se is bonded to oxygen or fluorine, as here, its line is less sure than usual. In our tests on oxides, a second code's shifts differed from VASP's by 0.3 to 0.5 eV.", "Counted from the valence band's top, as the known error's measurements of such crystals are too, a shift tells as much of that top as of the atom's charge. Counted from the Fermi level, as most spectra are, the line would lie higher by up to that top's real distance from the conduction band. The top is r²SCAN's, whose error differs between kinds of state, so a small shift between two crystals with unlike tops may be the functional's.", "The sites of Se are numbered as the structure lists them, and a value without a site is the mean over its atoms.", "A positive shift is a higher binding energy than the reference's. The initial-state part is from the level's depth in the ground state, and the screening part is positive where the hole is screened less well than in the reference. Satellites, vibrations and surfaces are left out.", "The level's depth is from the crystal's own cell, and the screening part from two runs of the supercell with the same settings, with the hole and without. There the hole's atom is a species of its own, and the others may have softer PAW files.", "The reference was calculated at its measured structure.", "The remaining notes are on the crystal's structure and ground state.", "With spin–orbit coupling a gap in r²SCAN is usually too narrow, so it needn't be nearer the real one than the gap without."], "caution": "The crystal's structure or ground state is in some doubt; see the notes after the results.", "values": {"binding_energy_from_the_valence_band_top_eV": 56.78, "binding_energy_shift_eV": 3.68, "initial_state_part_eV": 2.08, "screening_part_eV": 1.6, "binding_energy_from_the_valence_band_top_by_site_eV": {"Se1": 57.34, "Se2": 56.5}, "binding_energy_shift_by_site_eV": {"Se1": 4.24, "Se2": 3.4}, "initial_state_part_by_site_eV": {"Se1": 2.77, "Se2": 1.74}, "screening_part_by_site_eV": {"Se1": 1.47, "Se2": 1.66}, "counted_from": "the valence band's top", "reference_counted_from": "the Fermi level"}, "structure": {"cell": {"a": 15.994, "b": 7.568, "c": 8.089, "beta": 112.99}, "sites": [["Bi", "8f", 0.18, 0.1536, 0.1505], ["Se", "4e", 0, 0.8911, 0.25], ["Se", "8f", 0.1261, 0.4271, 0.4675], ["O", "8f", 0.0196, 0.2282, 0.9318], ["O", "8f", 0.0927, 0.0121, 0.305], ["O", "8f", 0.1294, 0.3747, 0.2654], ["O", "8f", 0.1914, 0.2711, 0.6112], ["O", "8f", 0.2053, 0.3995, 0.0185]], "relaxed_in": "r²SCAN", "starting_structure": "a measured one from the Crystallography Open Database"}, "ground_state": {"method": "r²SCAN", "program": "our DFT code", "energy_above_hull_meV_per_atom": 0, "magnetic_order": "none"}, "notes_on_the_results": {"notes": ["The remaining notes are on the crystal's structure and ground state.", "The ground state's band edges weren't searched for again with spin–orbit coupling, so its gap with that may be too wide.", "Without spin–orbit coupling, a wide gap in r²SCAN of an oxide of Bi is typically within about 10% of the measured edge of absorption."]}, "run_times": {"this_property": ["Our DFT code, r²SCAN DFPT permittivity and Born charges with their ground state (30 atoms, 3×3×3 k-mesh, 3×3×3 k-mesh for the density and further k-points of its own for the field's response): 16 s on 16 vCPUs (AMD EPYC).", "pydefect, image-charge correction: 1 s on 4 vCPUs (AMD EPYC).", "Its runs, timed or not, include those on its reference."]}}